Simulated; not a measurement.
{"formula": "LaIrIn2", "space_group": "Cmcm", "property": "electron–phonon coupling and superconductivity", "method": {"name": "An attempt at harmonic phonons and their coupling to the electrons by linear response in PBEsol, with spin–orbit coupling", "program": "dft", "known_error": "In our tests on 11 heavy superconductors it gave 0.4 to 3.4 times the measured transition temperatures, and typically 0.8 times."}, "notes": ["The second relaxation has no spin–orbit coupling.", "It's in PBEsol since we don't run r²SCAN's linear response with spin–orbit coupling."], "structure": {"cell": {"a": 4.465, "b": 10.285, "c": 8.14}, "sites": [["La", "4c", 0, 0.0648, 0.25], ["Ir", "4c", 0, 0.7865, 0.25], ["In", "8f", 0, 0.3504, 0.051]], "relaxed_in": "r²SCAN", "starting_structure": "a calculated one from the Materials Project"}, "values": {"electron_phonon_coupling_lambda": null, "superconducting_temperature_K": null}, "ground_state": {"method": "r²SCAN", "program": "dft", "energy_above_hull_meV_per_atom": 0, "magnetic_order": "none"}, "notes_on_the_results": {"notes": ["No value is given. In PBEsol it has an imaginary harmonic phonon, of 0.6i meV at q = (0, 1, 0) in the reciprocal axes of the cell that is given, which is small enough to be an error of the meshes or the functional. In that phonon, La has 37% of the atoms' mean square displacement, Ir 32% and In 31%. That displacement is 100% along a. Of the mean square motion between La and its nearest neighbours (Ir), 49% is along the bonds and the rest across them. No larger mesh was tried, by our limits on a calculation's memory and time. For the linear response, the crystal was first relaxed again in PBEsol, where its volume is 3.0% smaller."]}, "run_times": {"this_property": ["PBEsol single point, 2 runs (8 atoms): 7 s (75 k-points) and 15 s (480 k-points) on 4 vCPUs (AMD EPYC).", "PBEsol relaxation (8 atoms, 240 k-points, 6 steps): 20 s on 4 vCPUs (AMD EPYC).", "PBEsol+SOC DFPT electron–phonon coupling with its ground state, Boltzmann resistivity and Eliashberg equations, completed despite an imaginary phonon (8 atoms, 324 k-points, 12-point q-mesh, 6,144-point fine k- and q-mesh): 6.7 h on 60 vCPUs (Intel Xeon).", "Together these used 403 vCPU-hours."]}}